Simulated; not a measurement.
{"material": "perovskite CaTiO₃ with 4 La for Ca and 4 Ga for Ti in 8 formula units, with its cations in a quasi-random order, stress-free", "wanted": "its permittivity, soft modes and gap, as a capacitor's dielectric", "series": ["perovskite ATiO₃ with 4 La for A and 4 Ga for Ti in 8 formula units, with its cations in a quasi-random order, stress-free: A changes", "perovskite CaTiO₃ with 4 La for Ca and 4 M for Ti in 8 formula units, with its cations in a quasi-random order, stress-free: M changes", "perovskite CaTiO₃ with 4 La for Ca in 8 formula units, made neutral, with its cations in a quasi-random order, stress-free: what makes it neutral changes", "perovskite CaTiO₃ with n times 1 La for Ca and 1 Ga for Ti, with its cations in a quasi-random order, stress-free: the share changes"], "method": "Plane-wave PAW DFT in VASP 6.6.1 (a patched build, r10), at 0 K and without spin, in a neutral periodic cell, Ca₄La₄Ti₄Ga₄O₂₄. It has a cutoff of 600 eV, mostly the GW potentials, a correction for Pulay stress, and 8 k-points, moved a quarter of a step off Γ. Its cations' order is the one in that cell whose pair correlations are nearest to a random alloy's. The learned potential PET-MAD searched for distortions from 34 shaken starts, and PBEsol relaxed its lowest 3 minima and went on from the lowest. As the cell repeats, its added La and Ga atoms form an endless network of sites under 4 Å apart. Each functional relaxed the atoms and the lattice itself, and went on downhill wherever a vibration at Γ was unstable, alone or with a strain, whose stiffness was taken from the learned potential. So only distortions with this cell's period were tried. Force constants are by central differences: along all 117 directions in PBEsol, and along the soft and polar ones (18 in r²SCAN+rVV10 and 19 in the LDA) in the others, with PBEsol's between the rest. Optical permittivities and Born charges are by perturbation theory, which VASP doesn't have for meta-GGAs. So each permittivity that is labelled r²SCAN+rVV10 has that functional's structure and forces, but PBEsol's optical part and Born charges on that structure. For fields of 1 MV/cm, the atoms are relaxed at fixed strain under the field's forces on their zero-field Born charges, with the symmetry that the field leaves. Gaps are on a finer mesh through Γ. A hybrid's is for the r²SCAN+rVV10 structure, as PBEsol's gap there plus the hybrid's change from it on a coarse mesh. The dielectric-dependent hybrid is PBE0 with its share of exact exchange set to 1 over PBEsol's mean optical permittivity there. In r²SCAN+rVV10 the force on an atom of Ga has a numerical ripple as it crosses the real-space grid. That was measured by sliding the whole crystal rigidly, at one k-point, and taken off the force constants, though some of it remains in the structure and in the values in a field. ", "definitions": "Permittivities are relative and at fixed strain, for one domain with classical ions at 0 K, and have no part from moving walls, hopping defects or carriers. a, b and c are the conventional axes of the ideal perovskite structure, as this cell deforms them. Where it shears them, values along a, b and c are along the three perpendicular directions that lie nearest to them. A mean is a third of the trace. A numerical range is for every force constant being 0.1 eV/Å² stiffer or softer, and a permittivity is given as over a value where a direction that carries a dipole is too flat to resolve. The permittivity between two fields is the change in electric displacement over the change in field, each applied to the relaxed cell. An axis's soft mode is the lowest transverse vibration that gives at least a tenth of the ions' permittivity along it, or else the one that gives most. Where several give about a tenth, a slight change in the forces can change which that is. A negative frequency is an imaginary one. A polar distortion is one that allows a polarisation which the ions on their ideal sites wouldn't, and may be only a dopant's off-centring. Shifts are from the nearest ideal sites, less the anions' mean shift. Their polarisation has no part from the electrons, and includes that of the atoms that move around a dopant or vacancy, which isn't ferroelectricity. Space groups hold within 0.012 Å, and coordinations are Hoppe's effective ones. A cell's framework is the bonds of the cations on Ti's sites, up to 1.3 times each one's mean length. The cell counts as its phase while it keeps most of the ideal framework's bonds, gains few others, and keeps roughly its shape, so it may be tilted, distorted, or rebuilt around a dopant.", "known_errors": ["Against measurements, where the first method is judged by marks that were set beforehand. In these checks alone, a cell with any polar distortion counts as having a 1/ε of 0, since none of the measured crystals is ferroelectric.", "1/ε of titanates and KTaO₃ at room temperature, in r²SCAN+rVV10, PBEsol and the LDA: 5 values are off by a mean 46%, 61% and 32%, or with signs −43%, −61% and −12% (mark 20%). That misses. Scored again afterwards, with each polar cell's own permittivity: 5 values are off by a mean 36%, 42% and 32%, or with signs −33%, −41% and −12%.", "1/ε of rutile, titanates and BaZrO₃ under 50 K, in r²SCAN+rVV10, PBEsol and the LDA: 6 values are off by a mean 32%, 49% and 31%, or with signs −27%, −49% and −2.7% (mark 20%). That misses.", "1/ε between undoped oxides or their axes, in r²SCAN+rVV10, PBEsol and the LDA: 20 changes are off by 23%, 24% and 26% of their mean size (mark 50%); the sign is right in 20, 20 and 20 of 20 (mark 80%). That passes. Scored again afterwards, with each polar cell's own permittivity: 20 changes are off by 24%, 26% and 26% of their mean size; the sign is right in 20, 19 and 20 of 20.", "1/ε with doping or alloying, in rutile, perovskites and MgO, where Al in rutile has only a sign, in r²SCAN+rVV10, PBEsol and the LDA: 7 changes are off by 132%, 122% and 136% of their mean size (mark 50%); the sign is right in 8, 5 and 7 of 10 (mark 80%). That misses. Scored again afterwards, with each polar cell's own permittivity: 7 changes are off by 62%, 72% and 63% of their mean size; the sign is right in 8, 6 and 7 of 10.", "Whether a crystal, alloy or strained film is ferroelectric when cold, in r²SCAN+rVV10, PBEsol and the LDA: it's right in 17, 15 and 17 of 19 (mark 80%). That passes.", "SrTiO₃'s permittivity between ±1 MV/cm at room temperature, from a fit that is probably extrapolated, and which of two directions in rutile a field lowers more, in r²SCAN+rVV10, PBEsol and the LDA: 1 value is off by 39%, 54% and 17%, or with signs 39%, 54% and 17% (mark 30%); the sign is right in 1, 1 and 1 of 1 (mark 100%). That misses.", "Undoped oxides' soft modes at room temperature, in r²SCAN+rVV10, PBEsol and the LDA: 11 values are off by a mean 17%, 27% and 15%, or with signs −14%, −27% and −9% (mark 15%). That misses.", "Undoped oxides' lattice constants at room temperature, in r²SCAN+rVV10, PBEsol and the LDA: 12 values are off by a mean 0.2%, 0.3% and 1.2%, or with signs −0.2%, −0.3% and −1.2% (mark 0.5%). That passes.", "Undoped oxides' optical permittivity, which for the first method is PBEsol's on its structure, in r²SCAN+rVV10, PBEsol and the LDA: 7 values are off by a mean 15%, 16% and 15%, or with signs 15%, 16% and 15% (mark 10%). That misses.", "Undoped oxides' gaps, mostly optical ones, in HSE06, the dielectric-dependent hybrid, r²SCAN+rVV10, PBEsol and the LDA: 18 values are off by a mean 8%, 6%, 29%, 42% and 40%, or with signs −2.6%, 3.0%, −29%, −42% and −40% (mark 10%); 11 changes are off by 38%, 20%, 38%, 48% and 43% of their mean size (mark 50%); the sign is right in 10, 11, 10, 9 and 10 of 11 (mark 80%). That passes.", "Undoped CaTiO₃'s permittivity in r²SCAN+rVV10 is about 290 to 590 along its axes, against a measured 170 at room temperature (quoted by Železný and others).", "A ferroelectric cell's permittivity is that of one frozen domain. So a dopant or strain that makes it more polar can lower it here, and yet raise it at room temperature, by bringing the Curie point nearer. No such permittivity has a check against measurements.", "A finer k-mesh moved a soft mode's force constant by up to 0.1 eV/Å² in rutile, anatase and SrTiO₃, which is about 3% of a permittivity of 100, and 30% of one of 1,000. Equivalent axes can differ by as much. Four cases were repeated whole on finer meshes, which moved their gaps by under 1%.", "In the first 63 repeats in Quantum ESPRESSO, with other potentials, PBEsol's 1/ε differed by a median 3%. Soft crystals differed more: KTaO₃'s permittivity was about 330 here and 2,500 there, and BaO's 109 and 75.", "A doped cell is one arrangement, and not an average over them. So the arrangement, and the cell's shape, can decide the sign of a change, and of a trend with the share.", "The learned potential slightly favours polar forms. Of the first 135 cells that were searched again from another seed, two ended lower, by 1 and 4 meV per formula unit. "], "doubts": ["Some of these results are doubtful; see the notes after them."], "static_permittivity_along_a_b_c": {"r²SCAN+rVV10": [85.6, 41.5, 65.7], "PBEsol": [109, 44.9, 72.0], "LDA": [64.6, 38.7, 53.1]}, "mean_static_permittivity": {"r²SCAN+rVV10": 64.3, "PBEsol": 75.5, "LDA": 52.2}, "principal_static_permittivities": {"r²SCAN+rVV10": [41.1, 63.4, 88.3], "PBEsol": [44.5, 67.0, 115], "LDA": [38.5, 52.7, 65.3]}, "optical_permittivity_along_a_b_c": {"PBEsol on the r²SCAN+rVV10 structure": [5.42, 5.41, 5.44], "PBEsol": [5.41, 5.4, 5.43], "LDA": [5.4, 5.4, 5.41]}, "along a (the most polarisable axis in PBEsol)": {"static_permittivity's_numerical_range": {"r²SCAN+rVV10": [79.7, 92.8], "PBEsol": [98.9, 123], "LDA": [61.5, 68.1]}, "permittivity_between_fields_of_±1_MV_per_cm": {"r²SCAN+rVV10": 66.6, "PBEsol": 75.0, "LDA": 58.8}, "polarisation_gained_in_each_field_uC_per_cm2": {"r²SCAN+rVV10": [5.5, 6.12], "PBEsol": [5.83, 7.28], "LDA": [4.96, 5.28]}, "energy_stored_in_each_field_J_per_cm3": {"r²SCAN+rVV10": [2.43, 2.69], "PBEsol": [2.51, 2.98], "LDA": [2.33, 2.52]}}, "soft_mode_along_a_b_c_per_cm": {"r²SCAN+rVV10": [84, 227, 84], "PBEsol": [70, 216, 70], "LDA": [99, 230, 211]}, "its_share_of_the_ions'_permittivity": {"r²SCAN+rVV10": [0.47, 0.25, 0.14], "PBEsol": [0.62, 0.25, 0.17], "LDA": [0.37, 0.29, 0.11]}, "the_cell's_lowest_and_highest_optical_vibration_per_cm": {"PBEsol": [70, 768]}, "gap_eV": {"r²SCAN+rVV10": 3.04, "PBEsol": 2.69, "LDA": 2.68, "HSE06": 4.23, "dielectric-dependent hybrid": 4.36}, "dielectric-dependent_hybrid's_share_of_exact_exchange": 0.184, "space_group": {"r²SCAN+rVV10": "P1, with a polar distortion", "PBEsol": "P1, with a polar distortion", "LDA": "P1, barely polar"}, "a_b_c_A": {"r²SCAN+rVV10": [3.857, 3.862, 3.854], "PBEsol": [3.852, 3.858, 3.851], "LDA": [3.817, 3.824, 3.813]}, "angles_deg": {"r²SCAN+rVV10": [89.6, 89.9, 90.1], "PBEsol": [89.5, 89.9, 90.1], "LDA": [89.5, 89.9, 90.1]}, "volume_per_formula_unit_A3": {"r²SCAN+rVV10": 57.39, "PBEsol": 57.24, "LDA": 55.66}, "mean_polar_shift_of_Ti_along_a_b_c_A": {"r²SCAN+rVV10": [-0.025, -0.028, 0.008], "PBEsol": [-0.02, -0.024, 0.017], "LDA": [-0.024, -0.024, 0.011]}, "polarisation_of_the_ions'_shifts_by_formal_charges_uC_per_cm2": {"r²SCAN+rVV10": 1.0, "PBEsol": 1.5, "LDA": 0.9}, "mean_angle_at_the_anions_that_join_octahedra_deg": {"r²SCAN+rVV10": 157.3, "PBEsol": 156.0, "LDA": 156.2}, "what_explains_them_in_r²SCAN+rVV10": {"by_element": {"Ca": {"mean_bond_A": 2.517, "shortest_bond_A": 2.339, "coordination": 7.8, "largest_shift_A": 0.27, "mean_PBEsol_born_charge_along_a_b_c_e": [2.57, 2.73, 2.49]}, "La": {"mean_bond_A": 2.563, "shortest_bond_A": 2.345, "coordination": 8.6, "largest_shift_A": 0.19, "mean_PBEsol_born_charge_along_a_b_c_e": [4.11, 4.19, 4.23]}, "Ti": {"mean_bond_A": 1.949, "shortest_bond_A": 1.875, "coordination": 5.9, "largest_shift_A": 0.07, "mean_PBEsol_born_charge_along_a_b_c_e": [6.07, 5.97, 6.06]}, "Ga": {"mean_bond_A": 1.978, "shortest_bond_A": 1.922, "coordination": 6.0, "largest_shift_A": 0.05, "mean_PBEsol_born_charge_along_a_b_c_e": [3.68, 3.65, 3.75]}, "O": {"largest_shift_A": 0.45, "mean_PBEsol_born_charge_along_a_b_c_e": [-2.74, -2.76, -2.75]}}, "framework's_bonds": {"ideal": 48, "lost": 0, "new": 0}, "valence_edge": {"over_the_mean_potential_at_the_oxygen_cores_eV": 121.99, "elements'_shares": {"O": 0.93}}, "conduction_edge": {"over_the_mean_potential_at_the_oxygen_cores_eV": 125.02, "elements'_shares": {"Ti": 0.86, "O": 0.1}}}, "changes": {"from": "perovskite CaTiO₃, stress-free", "1000 over the mean static permittivity": {"r²SCAN+rVV10": 13.6, "PBEsol": 13.1, "LDA": 14.0, "methods_agree_on_the_sign": "yes", "note": "In PBEsol this change is only an estimate, since a direction in the cell that it's compared with is too flat to resolve. With a force constant of 0.02 eV/Å² there, 1000 over that cell's permittivity is 0.2, but it could be from 0 to 0.9."}, "the permittivity between fields of ±1 MV/cm along the most polarisable axis": {"r²SCAN+rVV10": -124.4, "PBEsol": -133.0, "LDA": -90.2, "methods_agree_on_the_sign": "yes"}, "the gap, in eV": {"r²SCAN+rVV10": 0.2, "PBEsol": 0.26, "LDA": 0.26, "HSE06": 0.26, "dielectric-dependent hybrid": 0.5, "methods_agree_on_the_sign": "yes"}}, "r²SCAN+rVV10_structure": {"cell_A": [[7.714, -0.008, 0.007], [-0.008, 7.724, 0.024], [0.007, 0.024, 7.707]], "fractional_positions": {"Ca": "0.9927 0.9725 0.9825; 0.9937 0.9787 0.4741; 0.9918 0.4952 0.9852; 0.5097 0.0069 0.5241", "La": "0.9958 0.4919 0.4935; 0.5058 0.0100 0.0072; 0.5046 0.5160 0.0136; 0.5041 0.5213 0.5114", "Ti": "0.2458 0.2421 0.2520; 0.2426 0.2463 0.7523; 0.2431 0.7557 0.7488; 0.7562 0.2433 0.2521", "Ga": "0.2465 0.7532 0.2486; 0.7536 0.2474 0.7515; 0.7552 0.7530 0.2487; 0.7537 0.7552 0.7493", "O": "0.2945 0.2788 0.0019; 0.0010 0.2999 0.2205; 0.2078 0.0049 0.2099; 0.2031 0.2173 0.5011; 0.0047 0.2347 0.8020; 0.2752 0.0014 0.7860; 0.2130 0.7151 0.9949; 0.0020 0.7223 0.2940; 0.2880 0.4955 0.2829; 0.2900 0.7835 0.5020; 0.0037 0.7820 0.7112; 0.2275 0.4997 0.7162; 0.7081 0.2791 0.0055; 0.4989 0.2056 0.2857; 0.7902 0.0046 0.2130; 0.7939 0.2197 0.4974; 0.4957 0.2693 0.7095; 0.7238 0.0024 0.7850; 0.7867 0.7174 0.9994; 0.4987 0.7756 0.2076; 0.7146 0.4964 0.2806; 0.7125 0.7814 0.4982; 0.4971 0.7257 0.7813; 0.7744 0.4991 0.7194"}}, "notes_on_the_results": {"doubts": ["In r²SCAN+rVV10 and PBEsol the cell is polar, so its permittivity may be a frozen ferroelectric's, and far from that at room temperature."]}, "run_times": ["a search with the learned potential PET-MAD, 3 runs (20 to 40 atoms): 93 to 165 s each on 16 vCPUs (AMD EPYC).", "PBEsol relaxation in VASP, 4 runs (40 atoms): 218 to 380 s each on 32 vCPUs (AMD EPYC, Intel Xeon).", "PBEsol forces on displaced atoms in VASP, 13 runs (40 atoms): 1,190 to 2,485 s each on 32 vCPUs (AMD EPYC, Intel Xeon).", "r²SCAN+rVV10 relaxation in VASP, 2 runs (40 atoms): 817 to 1,985 s each on 32 vCPUs (AMD EPYC).", "PBEsol permittivity and Born charges by perturbation theory in VASP, 2 runs (40 atoms): 1,820 to 2,522 s each on 32 vCPUs (AMD EPYC, Intel Xeon).", "r²SCAN+rVV10 forces on displaced atoms in VASP, 8 runs (40 atoms): 1,139 to 2,198 s each on 32 vCPUs (AMD EPYC, Intel Xeon).", "r²SCAN+rVV10 forces on a crystal that slides across the grid in VASP, 7 runs (20 to 40 atoms): 327 to 3,347 s each on 16 vCPUs (AMD EPYC, Intel Xeon).", "r²SCAN+rVV10 relaxation under constant forces in VASP, 4 runs (40 atoms): 947 to 1,785 s each on 32 vCPUs (AMD EPYC).", "r²SCAN+rVV10 levels on a fine mesh in VASP (40 atoms): 1,084 s on 32 vCPUs (AMD EPYC).", "PBEsol relaxation under constant forces in VASP, 2 runs (40 atoms): 684 to 722 s each on 32 vCPUs (AMD EPYC, Intel Xeon).", "PBEsol levels on a fine mesh in VASP, 2 runs (40 atoms): 764 to 784 s each on 32 vCPUs (AMD EPYC, Intel Xeon).", "LDA relaxation in VASP (40 atoms): 365 s on 32 vCPUs (Intel Xeon).", "LDA forces on displaced atoms in VASP, 3 runs (40 atoms): 444 to 1,764 s each on 32 vCPUs (AMD EPYC, Intel Xeon).", "LDA permittivity and Born charges by perturbation theory in VASP (40 atoms): 1,360 s on 32 vCPUs (AMD EPYC).", "LDA relaxation under constant forces in VASP, 2 runs (40 atoms): 425 to 490 s each on 32 vCPUs (AMD EPYC).", "LDA levels on a fine mesh in VASP (40 atoms): 686 s on 32 vCPUs (AMD EPYC).", "HSE06 single point in VASP, 3 runs (20 to 40 atoms): 429 to 1,031 s each on 32 vCPUs (AMD EPYC, Intel Xeon).", "dielectric-dependent hybrid single point in VASP (40 atoms): 946 s on 32 vCPUs (AMD EPYC).", "PBEsol relaxation in VASP, 5 runs (20 atoms): 103 to 456 s each on 16 vCPUs (AMD EPYC, Intel Xeon).", "PBEsol forces on displaced atoms in VASP, 4 runs (20 atoms): 582 to 747 s each on 16 vCPUs (AMD EPYC).", "r²SCAN+rVV10 relaxation in VASP, 2 runs (20 atoms): 630 to 1,291 s each on 16 vCPUs (AMD EPYC).", "PBEsol permittivity and Born charges by perturbation theory in VASP, 2 runs (20 atoms): 640 to 872 s each on 16 vCPUs (AMD EPYC).", "r²SCAN+rVV10 forces on displaced atoms in VASP, 6 runs (20 atoms): 498 to 1,835 s each on 16 vCPUs (AMD EPYC, Intel Xeon).", "LDA relaxation in VASP, 2 runs (20 atoms): 128 to 141 s each on 16 vCPUs (AMD EPYC).", "LDA forces on displaced atoms in VASP, 4 runs (20 atoms): 151 to 623 s each on 16 vCPUs (AMD EPYC, Intel Xeon).", "PBEsol levels on a fine mesh in VASP, 2 runs (20 atoms): 107 to 323 s each on 16 vCPUs (AMD EPYC, Intel Xeon)."]}